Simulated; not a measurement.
{"material": "amorphous SiO₂/largely crystalline HfO₂ with an oxide layer of 50% Ho and 50% Tl", "family": "dipole layers between amorphous silica and largely crystalline hafnia", "design": {"dopant": "Ho", "codopant": "Tl", "share": 50}, "added_cations_1e14_per_cm2": {"Ho": 3.63, "Tl": 3.63}, "method": "Learned potentials made this structure. NEP89 quenched the two films, and PET-MAD relaxed them, and then, with every mass set to 25 u, melted the middle of the stack at 5000 K, held it at 3200 K for 4.5 ps, cooled it to 1400 K in 9 ps and then to 100 K, and relaxed it. r²SCAN in our DFT code at 500 eV (PAW, Γ point, dipole correction) then relaxed it for up to 12 steps, towards 0.12 eV/Å. Atoms tagged 0 stayed where the potentials put them, and those tagged 2 moved as one body. The undoped stacks' and crystalline oxides' values were calculated beforehand in our DFT code, with the same PAW files. A threshold shift is the vacuum step of a blank, which is the same stack with a layer of HfO₂, less this stack's. The learned potential is poor for open 4f shells, so it melted Y in place of Ho, and only the DFT relaxation tells the two apart. There Ho is trivalent, with its 4f electrons held in the core, so their levels are left out of the gap.", "check_against_measurements": "This method missed its check: for six elements, differences between mean shifts were 0.32 V off, where 0.25 was allowed and predicting no change gives 0.44. That supports a large change's direction, and not its size. The other quantities are unchecked. No measured shift was compared for Ho. No measured shift was compared for Tl.", "limits": "There is no silicon channel, gate metal or fixed charge, and the layer was put at the interface by hand. The potentials have no explicit long-range electrostatics. PET-MAD's energies favour large dipoles more than r²SCAN's do, so it probably exaggerates differences between layers. The slab's free faces can set its gap. The melt's height is fixed by an assumed volume for each oxide, which the added thickness mostly repeats.", "note": "This is one small glass. Its step scatters from glass to glass by 0.6 to 1.2 V, depending on the layer, so only the mean of many is a prediction. A state's shares are as our DFT code divides it among the atoms, and another division would give other shares.", "caution": "Some of these results are doubtful; see the notes after them.", "zero_of_the_shifts": "The blank only adds HfO₂ to HfO₂, which should shift nothing, yet its vacuum step lies 0.26 ± 0.05 V from that of the stack with no layer, for an unknown cause. So the zero of these shifts is unsure by about that much, and those from the blank were mostly more negative than the measured ones.", "threshold_shift_of_all_cells_V": {"mean": -0.807, "standard_error": 0.076, "cells": 126, "mean_from_the_stack_with_no_layer": -0.536}, "r2SCAN": {"vacuum_step_hafnia_less_silica_eV": -0.867, "slab_gap_eV": 4.121, "highest_filled_state_shares": {"O": 0.89, "Si": 0.02, "Hf": 0.05, "Ho": 0.0, "Tl": 0.04}, "lowest_empty_state_shares": {"O": 0.38, "Si": 0.02, "Hf": 0.05, "Ho": 0.13, "Tl": 0.43}, "threshold_shift_V": -0.423, "largest_force_left_eV_per_angstrom": 0.282, "dopants": {"Ho": {"effective_coordination_number": 6.0, "oxygen_bond_angstrom": 2.277, "share_of_its_oxygens_on_Si": 0.32, "share_of_its_oxygens_on_Hf": 0.82}, "Tl": {"effective_coordination_number": 4.72, "oxygen_bond_angstrom": 2.753, "share_of_its_oxygens_on_Si": 0.63, "share_of_its_oxygens_on_Hf": 0.53}}, "Si_O_Si_bridges": 44, "oxygens_on_one_Si": 9, "O_O_bonds": 0}, "structure_from_the_learned_potentials": {"cell_angstrom": [10.5, 10.5, 29.0], "elements": "O Si O Si O O O Si Si Si Si O O O O O O O Si O O O O O O O O Si Si O O O Si Si Si Si O O O O O Si O Si Si O O Si O O O Si Si Si O O Si O O O O O O O O O O Si Si O O Si O O O Hf Hf O O O O Hf Hf O O Hf O O O Hf Hf O Hf O O O O O O Hf Hf Hf O Hf Hf O O O O O O O O O Hf Hf Hf O O O O Hf Hf O O O Hf O O Hf O Hf Hf O Hf O O O O Hf O O O O Ho Tl O O Tl Tl Ho O O O Ho Ho Tl O O O", "tags": "0001110010001000011100110010001011000011000011100001111111001111101111101221112211222212211111211122221112111111111222212222221111212121221222221111111111111111", "positions_angstrom": [[5.39, 8.342, 5.736], [2.246, 3.444, 5.819], [2.34, 6.485, 7.804], [2.29, 9.011, 11.441], [9.204, 5.114, 10.63], [3.92, 5.774, 11.181], [1.194, 2.421, 5.102], [0.856, 8.887, 6.318], [7.898, 4.374, 9.942], [4.861, 2.137, 6.434], [2.404, 6.354, 6.174], [0.125, 1.775, 7.427], [9.39, 9.776, 10.568], [1.341, 10.381, 5.88], [5.27, 7.155, 8.051], [6.27, 3.005, 6.446], [5.158, 4.375, 8.294], [3.262, 3.766, 9.951], [1.714, 1.436, 11.144], [5.143, 8.183, 10.303], [3.773, 2.955, 5.527], [7.704, 4.504, 8.33], [9.155, 10.017, 13.34], [3.316, 4.48, 13.098], [3.962, 6.274, 5.806], [1.108, 8.76, 7.915], [2.324, 8.17, 10.044], [6.443, 4.4, 7.299], [5.823, 9.786, 6.349], [7.312, 9.922, 5.76], [7.143, 0.432, 10.205], [1.628, 7.661, 5.58], [2.958, 5.451, 14.434], [6.841, 1.911, 10.85], [0.986, 2.712, 8.407], [5.941, 8.342, 8.907], [6.418, 5.698, 6.307], [5.719, 9.681, 7.978], [2.646, 0.094, 11.264], [0.806, 8.956, 12.114], [4.353, 1.982, 7.985], [0.433, 1.247, 5.923], [5.031, 0.62, 5.876], [8.786, 10.09, 6.313], [10.106, 10.063, 12.022], [5.728, 7.035, 12.56], [3.427, 8.226, 12.272], [1.553, 7.498, 8.817], [9.752, 8.802, 6.05], [9.444, 0.815, 5.461], [1.853, 4.984, 5.484], [2.773, 4.357, 11.448], [0.202, 5.176, 10.041], [4.513, 7.264, 11.498], [0.298, 1.029, 11.882], [2.23, 2.75, 11.902], [8.924, 9.219, 14.819], [5.446, 2.505, 10.24], [0.121, 3.906, 9.054], [8.699, 10.322, 7.928], [7.523, 8.457, 9.3], [6.738, 5.082, 10.767], [6.642, 2.257, 12.403], [0.302, 6.628, 9.354], [1.494, 1.715, 9.569], [2.088, 3.343, 7.418], [1.306, 5.068, 11.213], [8.218, 9.958, 9.449], [4.494, 3.155, 9.111], [8.085, 2.793, 10.255], [7.889, 7.973, 14.425], [5.295, 6.881, 6.449], [5.898, 5.445, 18.224], [7.834, 0.459, 23.894], [7.505, 9.209, 22.081], [7.576, 3.993, 18.61], [5.742, 7.756, 14.515], [2.278, 7.73, 16.642], [10.274, 0.464, 23.843], [4.977, 9.215, 21.884], [5.136, 9.513, 14.683], [4.82, 5.687, 19.865], [1.143, 3.959, 22.369], [2.583, 3.958, 23.896], [5.024, 7.463, 23.843], [8.979, 5.709, 23.47], [3.698, 7.283, 19.556], [7.833, 3.959, 23.898], [2.256, 2.209, 22.082], [0.218, 2.19, 19.619], [2.501, 3.935, 17.753], [1.467, 2.327, 18.066], [8.186, 5.838, 15.428], [5.972, 0.391, 20.202], [2.584, 0.458, 23.896], [6.218, 3.92, 20.231], [0.634, 9.338, 18.083], [8.4, 9.028, 19.007], [7.506, 2.21, 22.082], [3.728, 5.708, 23.471], [3.729, 9.207, 23.469], [6.393, 3.96, 22.371], [1.712, 6.387, 14.26], [10.39, 5.555, 19.574], [2.2, 8.154, 18.523], [2.256, 9.209, 22.081], [8.442, 5.802, 19.35], [6.165, 7.443, 20.21], [9.972, 5.384, 14.85], [9.485, 3.614, 18.859], [7.607, 4.344, 16.646], [9.176, 6.881, 16.872], [9.274, 0.841, 19.058], [4.325, 3.088, 17.423], [7.655, 0.155, 17.946], [1.142, 0.459, 22.37], [8.979, 2.209, 23.471], [10.274, 3.964, 23.84], [10.228, 2.216, 21.885], [0.716, 7.513, 20.046], [7.834, 7.459, 23.895], [1.143, 7.459, 22.368], [8.979, 9.209, 23.47], [2.583, 7.457, 23.894], [10.227, 9.218, 21.884], [10.227, 5.718, 21.884], [10.15, 9.507, 19.743], [1.012, 0.449, 20.323], [6.107, 9.326, 17.991], [0.578, 6.855, 15.911], [2.256, 5.707, 22.081], [5.038, 9.16, 19.709], [6.393, 7.459, 22.37], [3.362, 9.762, 18.853], [6.392, 0.458, 22.369], [6.769, 4.952, 14.226], [7.506, 5.708, 22.083], [10.274, 7.464, 23.84], [1.105, 5.624, 17.894], [3.728, 2.208, 23.471], [4.978, 2.215, 21.887], [5.023, 3.963, 23.842], [5.024, 0.46, 23.842], [4.977, 5.718, 21.886], [5.369, 4.718, 16.189], [5.291, 1.25, 14.664], [0.977, 4.009, 20.301], [10.385, 8.611, 15.166], [10.041, 3.474, 13.306], [8.241, 7.276, 11.751], [5.711, 4.457, 12.489], [6.402, 6.854, 16.192], [2.884, 4.505, 15.779], [8.323, 10.164, 16.035], [4.948, 2.248, 19.471], [7.347, 7.326, 18.176], [1.718, 10.464, 16.141], [3.493, 4.265, 19.497], [4.357, 6.22, 14.726], [6.879, 2.044, 18.203]]}, "structure_after_r2SCAN": {"cell_angstrom": [10.5, 10.5, 29.0], "elements": "O Si O Si O O O Si Si Si Si O O O O O O O Si O O O O O O O O Si Si O O O Si Si Si Si O O O O O Si O Si Si O O Si O O O Si Si Si O O Si O O O O O O O O O O Si Si O O Si O O O Hf Hf O O O O Hf Hf O O Hf O O O Hf Hf O Hf O O O O O O Hf Hf Hf O Hf Hf O O O O O O O O O Hf Hf Hf O O O O Hf Hf O O O Hf O O Hf O Hf Hf O Hf O O O O Hf O O O O Ho Tl O O Tl Tl Ho O O O Ho Ho Tl O O O", "tags": "0001110010001000011100110010001011000011000011100001111111001111101111101221112211222212211111211122221112111111111222212222221111212121221222221111111111111111", "positions_angstrom": [[5.39, 8.342, 5.736], [2.246, 3.444, 5.819], [2.34, 6.485, 7.804], [2.361, 8.991, 11.405], [9.243, 5.072, 10.644], [3.956, 5.75, 11.285], [1.194, 2.421, 5.102], [0.856, 8.887, 6.318], [7.944, 4.336, 9.931], [4.861, 2.137, 6.434], [2.404, 6.354, 6.174], [0.125, 1.775, 7.427], [9.449, 9.618, 10.502], [1.341, 10.381, 5.88], [5.27, 7.155, 8.051], [6.27, 3.005, 6.446], [5.158, 4.375, 8.294], [3.36, 3.669, 10.033], [1.657, 1.392, 11.109], [5.211, 8.138, 10.332], [3.773, 2.955, 5.527], [7.704, 4.504, 8.33], [9.189, 9.814, 13.285], [3.551, 4.093, 12.994], [3.962, 6.274, 5.806], [1.108, 8.76, 7.915], [2.391, 8.156, 10.006], [6.443, 4.4, 7.299], [5.823, 9.786, 6.349], [7.312, 9.922, 5.76], [7.231, 0.366, 10.233], [1.628, 7.661, 5.58], [3.327, 4.993, 14.405], [6.926, 1.861, 10.824], [0.986, 2.712, 8.407], [5.941, 8.342, 8.907], [6.418, 5.698, 6.307], [5.719, 9.681, 7.978], [2.646, 0.09, 11.239], [0.878, 8.86, 12.064], [4.353, 1.982, 7.985], [0.433, 1.247, 5.923], [5.031, 0.62, 5.876], [8.786, 10.09, 6.313], [10.141, 9.906, 11.961], [5.819, 6.981, 12.585], [3.51, 8.262, 12.262], [1.553, 7.498, 8.817], [9.752, 8.802, 6.05], [9.444, 0.815, 5.461], [1.853, 4.984, 5.484], [2.796, 4.26, 11.475], [0.246, 5.17, 10.058], [4.573, 7.227, 11.549], [0.245, 0.906, 11.813], [1.992, 2.752, 11.859], [9.151, 8.931, 14.735], [5.569, 2.445, 10.16], [0.121, 3.906, 9.054], [8.699, 10.322, 7.928], [7.535, 8.416, 9.231], [6.77, 5.028, 10.743], [6.719, 2.2, 12.371], [0.304, 6.63, 9.363], [1.496, 1.675, 9.527], [2.088, 3.343, 7.418], [1.406, 5.098, 11.162], [8.258, 9.889, 9.429], [4.557, 3.127, 9.122], [8.17, 2.753, 10.23], [8.148, 7.65, 14.38], [5.295, 6.881, 6.449], [6.465, 4.764, 18.074], [8.4, -0.272, 23.744], [8.071, 8.478, 21.931], [8.172, 3.381, 18.388], [6.064, 7.352, 14.602], [2.802, 7.081, 16.407], [10.84, -0.267, 23.694], [5.543, 8.484, 21.735], [5.41, 9.073, 14.951], [5.407, 4.975, 19.734], [1.709, 3.228, 22.22], [3.148, 3.227, 23.746], [5.59, 6.733, 23.693], [9.545, 4.978, 23.32], [4.236, 6.52, 19.413], [8.399, 3.228, 23.749], [2.822, 1.478, 21.932], [0.779, 1.461, 19.45], [3.06, 3.292, 17.665], [2.05, 1.667, 17.925], [8.624, 5.439, 15.26], [6.553, -0.326, 19.933], [3.149, -0.273, 23.746], [6.844, 3.247, 20.076], [1.018, 8.297, 17.89], [8.853, 8.37, 19.044], [8.072, 1.479, 21.933], [4.294, 4.977, 23.321], [4.295, 8.476, 23.32], [6.959, 3.23, 22.221], [2.215, 6.065, 14.129], [10.962, 4.837, 19.545], [2.637, 7.192, 18.34], [2.821, 8.478, 21.932], [9.041, 5.155, 19.142], [6.691, 6.725, 20.072], [10.381, 5.294, 14.481], [10.05, 2.93, 18.727], [8.173, 3.82, 16.416], [9.642, 6.467, 16.694], [9.824, 0.133, 18.895], [4.879, 2.489, 17.21], [8.033, -0.483, 18.082], [1.708, -0.272, 22.221], [9.545, 1.479, 23.322], [10.84, 3.233, 23.69], [10.794, 1.485, 21.736], [1.257, 6.786, 20.023], [8.4, 6.728, 23.746], [1.709, 6.728, 22.218], [9.545, 8.478, 23.32], [3.149, 6.727, 23.744], [10.793, 8.487, 21.734], [10.793, 4.987, 21.735], [10.698, 8.766, 19.577], [1.56, -0.289, 20.146], [6.569, 8.565, 17.891], [0.928, 6.732, 15.597], [2.822, 4.977, 21.932], [5.464, 8.399, 19.55], [6.959, 6.728, 22.22], [3.786, 8.899, 18.631], [6.958, -0.272, 22.22], [7.236, 4.62, 14.018], [8.072, 4.977, 21.934], [10.84, 6.733, 23.691], [1.866, 5.049, 18.054], [4.294, 1.477, 23.322], [5.544, 1.484, 21.738], [5.589, 3.232, 23.693], [5.59, -0.27, 23.692], [5.543, 4.987, 21.736], [5.904, 4.156, 16.047], [6.326, 0.757, 14.916], [1.555, 3.249, 20.17], [10.67, 8.409, 14.888], [9.652, 3.069, 13.143], [8.255, 7.218, 11.655], [5.808, 4.398, 12.491], [6.814, 6.294, 16.141], [3.289, 4.01, 15.708], [8.562, 9.753, 16.019], [5.55, 1.649, 19.326], [7.879, 6.697, 18.088], [3.184, 9.808, 16.21], [4.126, 3.492, 19.401], [4.852, 5.573, 14.562], [7.397, 1.465, 18.081]]}, "notes_on_the_results": {"known_limit": "Where our DFT code holds a lanthanide's 4f shell in the core, it uses pslibrary's PAW files with an added f projector. That projector was set by agreement with VASP, so a repeat in VASP isn't wholly independent. "}, "run_times": ["melt and quench of 2 cells with the learned potential PET-MAD, 64 runs (160 atoms): 2,707 to 10,926 s each on 4 vCPUs (AMD EPYC, Intel Xeon).", "r²SCAN relaxation in our DFT code, 126 runs (160 atoms): 123 to 1,698 s each on 16 vCPUs (AMD EPYC, Intel Xeon).", "HSE06 single point in our DFT code, 4 runs (160 atoms): 469 to 783 s each on 16 vCPUs (AMD EPYC, Intel Xeon)."]}